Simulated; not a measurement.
{"formula": "PbRuF6", "space_group": "P-1", "property": "magnetic ordering temperature, exchange couplings and magnons", "method": {"name": "r²SCAN fit to collinear orders' energies, with a classical Monte Carlo", "program": "The DFT code and UppASD 6.0.2", "known_error": "On insulators in our tests, it came within a quarter of the measured ordering temperature for 8 of 17, and was mostly too high."}, "notes": ["These values belong to the calculated collinear order, which may well not be the real one, and another order would have others.", "The couplings are from the energies of collinear orders, with the relaxed crystal held. 32 runs were made, in cells of up to 32 atoms. The k-meshes have 36 to 90 points.", "The model leaves out anisotropy, which can hold a collinear order against a small gain.", "The Curie–Weiss temperature is much rougher than an ordering temperature, and can have the wrong sign where couplings compete.", "A coupling's neighbours are the number of such pairs that an atom of its first site has, on average.", "With the same couplings, quantum spins S would have mean-field and Curie–Weiss temperatures (S + 1)/S times as large as these classical ones.", "The values leave out spin–orbit coupling.", "The remaining notes are on the crystal's structure and ground state.", "The magnetic orders were compared without spin–orbit coupling, which is strong on Ru, and can change which is lowest.", "r²SCAN can choose the wrong magnetic order, or give one to a crystal that really has none."], "caution": "Some of these results are doubtful; see the notes after them.", "structure": {"cell": {"a": 4.724, "b": 5.551, "c": 5.619, "alpha": 96.33, "beta": 107.49, "gamma": 113.81}, "sites": [["Pb", "1a", 0, 0, 0], ["Ru", "1g", 0, 0.5, 0.5], ["F", "2i", 0.115, 0.2646, 0.6845], ["F", "2i", 0.2296, 0.4725, 0.2756], ["F", "2i", 0.3765, 0.8268, 0.7585]], "relaxed_in": "r²SCAN", "starting_structure": "a calculated one, made by putting other elements into a structure from the Materials Project or the Crystallography Open Database and relaxing it with the learned potential PET-OMat"}, "values": {"curie_temperature_K": null, "mean_field_temperature_K": null, "curie_weiss_temperature_K": 3.0, "model_keeps_the_order": false, "magnon_bandwidth_meV": null, "mean_spins_with_what_they_induce_μB": {"Ru": 2.0}, "chief_couplings": [{"pair": "Ru–Ru", "distance_Å": 4.72, "neighbours": 2, "J_meV": 0.0}, {"pair": "Ru–Ru", "distance_Å": 5.55, "neighbours": 2, "J_meV": 0.41}, {"pair": "Ru–Ru", "distance_Å": 5.62, "neighbours": 2, "J_meV": -0.12}, {"pair": "Ru–Ru", "distance_Å": 5.65, "neighbours": 2, "J_meV": -0.07}, {"pair": "Ru–Ru", "distance_Å": 6.16, "neighbours": 2, "J_meV": 0.05}, {"pair": "Ru–Ru", "distance_Å": 6.38, "neighbours": 2, "J_meV": 0.04}, {"pair": "Ru–Ru", "distance_Å": 7.45, "neighbours": 2, "J_meV": 0.17}, {"pair": "Ru–Ru", "distance_Å": 8.32, "neighbours": 2, "J_meV": -0.08}, {"pair": "Ru–Ru", "distance_Å": 8.4, "neighbours": 2, "J_meV": -0.01}, {"pair": "Ru–Ru", "distance_Å": 9.29, "neighbours": 2, "J_meV": 0.0}]}, "ground_state": {"method": "r²SCAN", "program": "dft", "energy_above_hull_meV_per_atom": 14, "magnetic_order": "ferromagnetic", "kind_of_order_is_decided_in_this_method": false}, "notes_on_the_results": {"notes": ["They are fitted to E = −Σ J e·e over pairs of unit vectors, so a positive J favours parallel spins. There are 13 couplings, out to 9.3 Å, which take in those of longer bonds. Of the couplings, 3 are too small to tell from none, and taken as none. The fit misses the energies by 0.00 meV per spin, where those energies span 1.3 meV per spin. One of the orders lies 0.21 meV per spin below the calculated order.", "All of one atom's couplings add up to: Ru +0.78 meV.", "Cooled in UppASD, the model ends in a spiral with a period of about 11 Å, 0.24 meV per spin below this order. That gain is 38.1% of the cooled state's energy. In that state the Ru–Ru pairs at 5.62 Å that are parallel in this order have a mean cosine of −0.50, and the Ru–Ru pairs at 7.45 Å that are parallel in this order have a mean cosine of +0.05.", "In a classical Monte Carlo (UppASD) the cooled state orders at 2.8 K, against 4.9 K in mean field. Since that state isn't the collinear order that was calculated, neither of its temperatures is given as a value.", "The remaining notes are on the crystal's structure and ground state.", "The crystal's relaxation began in space group R-3 with 8 atoms in the primitive cell, and didn't keep that symmetry.", "The crystal lies 14 meV per atom above another structure of this formula, one from Alexandria in space group C2.", "The magnetic order is undecided, since the lowest states are too close to rank with confidence.", "Without a U, the gap in r²SCAN of a compound with moments on an open d shell can be several times too narrow."]}, "run_times": {"this_property": ["r²SCAN single point, 32 runs (spin-polarised): from 8 s (16 atoms, 90 k-points) to 60 s (32 atoms, 48 k-points) on 16 vCPUs, summing to 12 min.", "UppASD, classical Heisenberg Monte Carlo temperature scan with the model's ground state (1 spin and 10 couplings per cell, supercells of some thousands of spins): 72 s on 16 vCPUs (Intel Xeon).", "Together these used 3.4 vCPU-hours."]}}